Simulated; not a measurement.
{"formula": "C5H4Br2CuN", "space_group": "P2_1/c", "property": "spin–orbit splittings at the band edges", "method": {"name": "r²SCAN with spin–orbit coupling", "program": "dft", "known_error": "In our tests on 11 semiconductors with no atom heavier than tellurium, r²SCAN's split-off energies were typically 5% under the measured ones (in Carrier and Wei, arXiv:cond-mat/0403409), while its gaps are usually too narrow, and its spin splittings have had only one test against measurement (Sakano et al., arXiv:1205.3005)."}, "notes": ["The bands, and so the gap, were made self-consistent with spin–orbit coupling, with no atom moved.", "The crystal has an inversion, which with time reversal keeps every level twofold, so no band's spins are split.", "Coordinates of k are in the reciprocal axes of the conventional cell.", "The remaining notes are on the crystal's structure and ground state.", "r²SCAN binds monovalent Cu in halides too weakly against divalent Cu and the metal, by 0.3 to 0.5 eV for each Cu atom in our tests against measurement. So it makes the real CuCl, CuBr and CuI unstable, and halides with less Cu too stable.", "r²SCAN+rVV10 puts Cu's and Ag's filled d levels too high, so such a compound's gap is typically 0.6 to 1.1 eV too narrow, and can close."], "structure": {"cell": {"a": 8.715, "b": 3.814, "c": 21.041, "beta": 102.14}, "sites": [["N", "4e", 0.1955, 0.0575, 0.1611], ["H", "4e", 0.0444, 0.6601, 0.5816], ["H", "4e", 0.3626, 0.2669, 0.2353], ["H", "4e", 0.4156, 0.685, 0.3219], ["H", "4e", 0.47, 0.0922, 0.9316], ["Cu", "4e", 0.0253, 0.1307, 0.2095], ["C", "4e", 0.1651, 0.5871, 0.6016], ["C", "4e", 0.2827, 0.6418, 0.5674], ["C", "4e", 0.344, 0.1512, 0.1872], ["C", "4e", 0.4365, 0.5493, 0.5942], ["C", "4e", 0.4664, 0.1025, 0.1556], ["Br", "4e", 0.1563, 0.1186, 0.3263], ["Br", "4e", 0.2296, 0.6656, 0.9826]], "relaxed_in": "r²SCAN+rVV10", "starting_structure": "a measured one from the Crystallography Open Database"}, "values": {"r²SCAN_gap_without_the_coupling_eV": 1.68, "r²SCAN_gap_with_the_coupling_eV": 1.67, "valence_top_at": "Γ", "conduction_bottom_at": "near k = (0, 0.5, 0.17)", "valence_spin_splitting_meV": 0, "valence_spin_splitting_coefficient_α_eV_Å": 0, "conduction_spin_splitting_meV": 0, "conduction_spin_splitting_coefficient_α_eV_Å": 0}, "ground_state": {"method": "r²SCAN+rVV10", "program": "dft", "energy_above_hull_meV_per_atom": 288, "magnetic_order": "none"}, "notes_on_the_results": {"notes": ["Without the coupling, neither edge is a threefold level that lies clear of the other bands, so no split-off energy is given."]}, "run_times": {"this_property": ["r²SCAN single point, 2 runs (52 atoms): 8 s (18 k-points) and 16 s (64 k-points) on 16 vCPUs (AMD EPYC).", "r²SCAN single point with band energies, 3 runs (52 atoms, 18 k-points): from 12 s (bands at 10 k-points) to 27 s (bands at 66 k-points) on 16 vCPUs (AMD EPYC), summing to 54 s.", "r²SCAN+SOC single point with band energies (52 atoms, 18 k-points, with a search for the band edges over many further k-points): 34 s on 16 vCPUs (AMD EPYC).", "Together these used 30 vCPU-minutes."]}}